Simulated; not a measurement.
{"material": "amorphous Si₃N₄ on Si", "family": "amorphous insulators on silicon, germanium and other cubic channels", "design": {"channel": "Si", "host": "Si", "guest": null, "share": 0.2, "nitrogen": 1}, "what": "one periodic stack of amorphous Si₃N₄ and Si(001), with two interfaces", "formula": "N100Si155", "method": "A stack is periodic, with two abrupt interfaces on Si(001), and has no native oxide, interlayer, hydrogen or fixed charge. The insulator has just enough extra anions to take the electrons of the faces' cut bonds. The insulator was melted and quenched between the faces by the learned potential PET-MAD, with every mass set to 25 u, under restraints that keep the channel whole, its back bonds free of anions, the anions apart and the film unpolarised. Then r²SCAN relaxed it for up to about eight steps at one k-point, with the channel's inner planes held, and lined up the two sides by the potentials at their atoms. The insulator's edges are medians over 4 cells of the glass alone, which PET-MAD quenched and r²SCAN relaxed. They are from PBE0 with 1/ε∞ of exact exchange, in one snapshot of PET-MAD's zero-point and 300 K vibrations. The channel's edges are HSE06's at r²SCAN's lattice, with the valence edge raised as spin–orbit coupling raises r²SCAN's. The code is our DFT code, but for the channel's lattice and spin–orbit shift and the glass's ε∞, which are VASP's.", "check_against_measurements": {"summary": "This method failed its check, against internal photoemission from one group on 12 channels and photoemission from seven groups on silicon. Between channels, a change in the insulator's conduction edge over the channel's valence edge was 0.68 eV off (root mean square), where 0.5 was allowed and predicting no change gives 0.70. A change of insulator was 0.69 eV off for electrons, against 0.64, and 0.87 for holes, against 0.92. Without silica, both were about twice as far off as predicting no change. Against internal photoemission, the conduction edges of insulators other than silica lay 0.5 eV too low on silicon, on average, and 0.5 eV too high on germanium. Barriers for holes were 0.7 eV too high on average, and Al₂O₃'s and HfO₂'s on silicon 0.9 to 2.3 eV too high. Nine of the alloy channels weren't compared, SiGe among them. The channel's gap, which the barrier for electrons subtracts, is unchecked, as are the density, the permittivity and the bonds.", "properties": {}}, "caveats": ["The potential feels no long-range field, and it sets where the ions near the interface end up, and so the interface's dipole. Melting eight pairs again in r²SCAN moved their mean barriers by up to 0.7 eV, and the standard errors leave that out.", "A stack has a gap if r²SCAN gives it over 0.3 eV at its one k-point. The others are averaged in, and the mean is unsound if they are the majority.", "By our own rule, a cell is partly crystallised if its cations' strongest Bragg peak is over half a perfect crystal's. Glassy ones have 0.15 to 0.4 of it, and some lie between.", "The hybrid's gaps of these glasses can miss those of real films by about 2 eV either way. Silica's is 9.9 eV against a measured 8.9 (Afanas'ev and Stesmans, 2000)."], "this_stack": {"electron_barrier_ev": null, "hole_barrier_ev": null, "r2scan_gap_at_one_k_point_ev": 0.062}, "mean_of_all_stacks": {"electron_barrier_ev": null, "hole_barrier_ev": null, "percent_with_a_gap": 20.0}, "partly_crystallised": false, "strongest_bragg_peak_of_the_cations": 0.139, "mean_atom_of_the_channel_faces": {"bonds_to_insulator_anions": 1.812, "bonds_to_insulator_cations": 0.375, "bonds_along_the_face": 0.125, "share_with_under_four_bonds": 0.0}, "largest_force_left_ev_angstrom": 0.575, "quench_ps": 13.8, "structure_from_learned_potential": {"lattice_angstrom": [[10.88, 0.0, 0.0], [0.0, 10.88, 0.0], [0.0, 0.0, 31.6]], "sites_fractional": [["Si", 0.9873, 0.0133, 0.4188], ["Si", 0.203, 0.2137, 0.4254], ["Si", 0.9986, 0.5357, 0.4415], ["Si", 0.2247, 0.7305, 0.4302], ["Si", 0.501, 0.0269, 0.4271], ["Si", 0.7339, 0.2369, 0.4377], ["Si", 0.4811, 0.5104, 0.4409], ["Si", 0.7826, 0.8037, 0.4251], ["Si", 0.1054, 0.3846, 0.3935], ["Si", 0.3613, 0.1282, 0.383], ["Si", 0.1201, 0.8735, 0.3854], ["Si", 0.3631, 0.6151, 0.3887], ["Si", 0.616, 0.3801, 0.3958], ["Si", 0.8571, 0.1404, 0.3828], ["Si", 0.6151, 0.8803, 0.3866], ["Si", 0.8769, 0.6361, 0.3891], ["Si", 0.9974, 0.2571, 0.3447], ["Si", 0.2471, 0.9943, 0.3424], ["Si", 0.9996, 0.7483, 0.3427], ["Si", 0.24, 0.4934, 0.3457], ["Si", 0.5015, 0.2552, 0.3462], ["Si", 0.7438, 0.0002, 0.3429], ["Si", 0.4934, 0.7444, 0.3463], ["Si", 0.7459, 0.5013, 0.3489], ["Si", 0.125, 0.125, 0.3013], ["Si", 0.375, 0.375, 0.3013], ["Si", 0.125, 0.625, 0.3013], ["Si", 0.375, 0.875, 0.3013], ["Si", 0.625, 0.125, 0.3013], ["Si", 0.875, 0.375, 0.3013], ["Si", 0.625, 0.625, 0.3013], ["Si", 0.875, 0.875, 0.3013], ["Si", 0.0, 0.0, 0.2582], ["Si", 0.25, 0.25, 0.2582], ["Si", 0.0, 0.5, 0.2582], ["Si", 0.25, 0.75, 0.2582], ["Si", 0.5, 0.0, 0.2582], ["Si", 0.75, 0.25, 0.2582], ["Si", 0.5, 0.5, 0.2582], ["Si", 0.75, 0.75, 0.2582], ["Si", 0.125, 0.375, 0.2152], ["Si", 0.375, 0.125, 0.2152], ["Si", 0.125, 0.875, 0.2152], ["Si", 0.375, 0.625, 0.2152], ["Si", 0.625, 0.375, 0.2152], ["Si", 0.875, 0.125, 0.2152], ["Si", 0.625, 0.875, 0.2152], ["Si", 0.875, 0.625, 0.2152], ["Si", 0.0, 0.25, 0.1721], ["Si", 0.25, 0.0, 0.1721], ["Si", 0.0, 0.75, 0.1721], ["Si", 0.25, 0.5, 0.1721], ["Si", 0.5, 0.25, 0.1721], ["Si", 0.75, 0.0, 0.1721], ["Si", 0.5, 0.75, 0.1721], ["Si", 0.75, 0.5, 0.1721], ["Si", 0.125, 0.125, 0.1291], ["Si", 0.375, 0.375, 0.1291], ["Si", 0.125, 0.625, 0.1291], ["Si", 0.375, 0.875, 0.1291], ["Si", 0.625, 0.125, 0.1291], ["Si", 0.875, 0.375, 0.1291], ["Si", 0.625, 0.625, 0.1291], ["Si", 0.875, 0.875, 0.1291], ["Si", 0.0069, 0.9932, 0.087], ["Si", 0.2609, 0.2481, 0.0853], ["Si", 0.9976, 0.5004, 0.0817], ["Si", 0.2654, 0.7352, 0.0873], ["Si", 0.5041, 0.9974, 0.0852], ["Si", 0.7511, 0.255, 0.0875], ["Si", 0.4971, 0.4951, 0.0835], ["Si", 0.7602, 0.7456, 0.0863], ["Si", 0.134, 0.3698, 0.0425], ["Si", 0.3958, 0.1321, 0.0403], ["Si", 0.1431, 0.8621, 0.0483], ["Si", 0.3779, 0.6176, 0.0356], ["Si", 0.6322, 0.3748, 0.0412], ["Si", 0.8927, 0.141, 0.0494], ["Si", 0.6444, 0.8774, 0.0452], ["Si", 0.8757, 0.635, 0.0342], ["Si", 0.0414, 0.2185, 0.9998], ["Si", 0.2492, 0.0092, 0.0075], ["Si", 0.0419, 0.7418, 0.9953], ["Si", 0.2123, 0.5102, 0.9928], ["Si", 0.5579, 0.2244, 0.9931], ["Si", 0.7695, 0.0265, 0.0073], ["Si", 0.5651, 0.7101, 0.0071], ["Si", 0.704, 0.5368, 0.9977], ["N", 0.4725, 0.5576, 0.7313], ["N", 0.1552, 0.5877, 0.8803], ["N", 0.6084, 0.9857, 0.6825], ["N", 0.2685, 0.712, 0.7025], ["N", 0.6098, 0.1331, 0.4491], ["N", 0.552, 0.3353, 0.8781], ["N", 0.8618, 0.9123, 0.6834], ["N", 0.3796, 0.8869, 0.5585], ["N", 0.5657, 0.3855, 0.7896], ["N", 0.4123, 0.4419, 0.4874], ["N", 0.9043, 0.9518, 0.5324], ["Si", 0.9419, 0.3077, 0.9056], ["Si", 0.2176, 0.0446, 0.6838], ["N", 0.0606, 0.2704, 0.8687], ["N", 0.7422, 0.7273, 0.8178], ["Si", 0.1213, 0.9192, 0.7931], ["Si", 0.5769, 0.2817, 0.7479], ["Si", 0.8427, 0.6474, 0.7232], ["Si", 0.0961, 0.6613, 0.835], ["Si", 0.0467, 0.9016, 0.5487], ["Si", 0.4921, 0.0033, 0.7204], ["N", 0.2652, 0.9733, 0.6365], ["Si", 0.6247, 0.0658, 0.6354], ["N", 0.2753, 0.9181, 0.8881], ["N", 0.1216, 0.6303, 0.4583], ["Si", 0.6182, 0.3301, 0.6746], ["N", 0.9339, 0.4112, 0.5394], ["Si", 0.0265, 0.9887, 0.9538], ["N", 0.4505, 0.5409, 0.9116], ["Si", 0.2923, 0.5621, 0.9093], ["Si", 0.765, 0.5156, 0.6373], ["N", 0.1404, 0.5923, 0.7854], ["N", 0.073, 0.0441, 0.9062], ["Si", 0.4667, 0.5167, 0.7862], ["N", 0.8256, 0.2972, 0.4798], ["N", 0.7255, 0.5132, 0.8542], ["Si", 0.1319, 0.3059, 0.7278], ["N", 0.259, 0.5957, 0.5447], ["Si", 0.3749, 0.4886, 0.5413], ["N", 0.5722, 0.7577, 0.9558], ["N", 0.1733, 0.9753, 0.5167], ["Si", 0.8107, 0.2356, 0.6164], ["N", 0.7519, 0.9938, 0.6091], ["N", 0.8799, 0.9212, 0.8426], ["Si", 0.1383, 0.9566, 0.8659], ["N", 0.1498, 0.0534, 0.822], ["N", 0.9975, 0.9513, 0.762], ["N", 0.5438, 0.1196, 0.7559], ["N", 0.4951, 0.205, 0.5243], ["N", 0.7057, 0.742, 0.7222], ["Si", 0.4222, 0.2039, 0.5721], ["Si", 0.4965, 0.5385, 0.6249], ["N", 0.7163, 0.541, 0.5105], ["N", 0.3425, 0.4703, 0.8122], ["Si", 0.0305, 0.2464, 0.66], ["N", 0.1048, 0.9295, 0.6847], ["N", 0.9877, 0.3376, 0.7048], ["N", 0.6883, 0.0071, 0.5184], ["Si", 0.3254, 0.8436, 0.7285], ["Si", 0.6499, 0.5758, 0.5595], ["N", 0.4441, 0.9876, 0.4789], ["N", 0.4819, 0.3152, 0.7033], ["N", 0.1095, 0.8224, 0.8373], ["N", 0.7512, 0.9765, 0.7609], ["N", 0.0884, 0.7513, 0.5413], ["Si", 0.7264, 0.9024, 0.7116], ["N", 0.2193, 0.4545, 0.9406], ["N", 0.6927, 0.9589, 0.9058], ["N", 0.4519, 0.6995, 0.6212], ["Si", 0.8472, 0.4593, 0.4969], ["N", 0.9914, 0.7226, 0.7238], ["N", 0.5683, 0.7076, 0.5384], ["Si", 0.8061, 0.19, 0.8442], ["N", 0.8038, 0.7179, 0.9049], ["Si", 0.45, 0.2342, 0.9041], ["Si", 0.3861, 0.449, 0.7036], ["N", 0.7919, 0.3334, 0.8259], ["N", 0.0848, 0.8394, 0.9527], ["Si", 0.4641, 0.7612, 0.5721], ["Si", 0.1449, 0.6937, 0.7423], ["N", 0.8754, 0.9286, 0.4444], ["N", 0.0681, 0.2059, 0.5302], ["N", 0.2872, 0.7787, 0.4789], ["N", 0.3192, 0.3381, 0.5544], ["N", 0.4875, 0.088, 0.6054], ["N", 0.0876, 0.1117, 0.4448], ["Si", 0.1468, 0.1173, 0.4952], ["Si", 0.8139, 0.5835, 0.8129], ["N", 0.036, 0.561, 0.6035], ["N", 0.3223, 0.9542, 0.963], ["N", 0.0324, 0.2608, 0.9476], ["Si", 0.9147, 0.2609, 0.5264], ["Si", 0.1336, 0.1938, 0.9099], ["N", 0.483, 0.0823, 0.8952], ["N", 0.8226, 0.1973, 0.8996], ["Si", 0.5535, 0.6978, 0.7416], ["Si", 0.3236, 0.9109, 0.5055], ["N", 0.5072, 0.4942, 0.5719], ["Si", 0.8803, 0.9899, 0.7951], ["Si", 0.2415, 0.8411, 0.9351], ["Si", 0.1723, 0.247, 0.571], ["N", 0.1578, 0.189, 0.6885], ["N", 0.7388, 0.614, 0.5986], ["N", 0.9412, 0.6437, 0.8386], ["Si", 0.8033, 0.9158, 0.4931], ["N", 0.1105, 0.0759, 0.9918], ["Si", 0.7895, 0.0371, 0.5585], ["Si", 0.8469, 0.4152, 0.7204], ["Si", 0.1426, 0.8747, 0.6356], ["N", 0.5583, 0.6399, 0.4474], ["N", 0.9173, 0.1414, 0.8099], ["N", 0.2101, 0.829, 0.7632], ["N", 0.2456, 0.42, 0.728], ["Si", 0.5921, 0.7654, 0.8275], ["N", 0.918, 0.1453, 0.6444], ["N", 0.5576, 0.7586, 0.88], ["N", 0.087, 0.6017, 0.9757], ["Si", 0.6389, 0.6717, 0.4898], ["Si", 0.3511, 0.0056, 0.5957], ["Si", 0.0662, 0.1969, 0.8189], ["Si", 0.3764, 0.2937, 0.5013], ["N", 0.2686, 0.2119, 0.476], ["Si", 0.1855, 0.6829, 0.5057], ["Si", 0.7923, 0.5543, 0.9035], ["N", 0.6665, 0.2181, 0.6386], ["Si", 0.5546, 0.4288, 0.9231], ["N", 0.871, 0.9995, 0.9639], ["N", 0.6713, 0.1163, 0.8345], ["N", 0.6154, 0.4682, 0.6502], ["N", 0.5269, 0.6619, 0.7951], ["N", 0.6889, 0.4992, 0.9423], ["N", 0.0212, 0.9228, 0.604], ["N", 0.3186, 0.7074, 0.9319], ["Si", 0.1344, 0.65, 0.5821], ["Si", 0.7673, 0.0781, 0.9315], ["N", 0.8355, 0.5389, 0.6846], ["Si", 0.8958, 0.9889, 0.6366], ["N", 0.3616, 0.5119, 0.653], ["Si", 0.632, 0.0332, 0.7902], ["Si", 0.5953, 0.0112, 0.8664], ["Si", 0.9874, 0.8799, 0.7146], ["N", 0.6757, 0.1244, 0.9761], ["Si", 0.6721, 0.8041, 0.9157], ["Si", 0.3449, 0.0342, 0.915], ["N", 0.7145, 0.3213, 0.7189], ["Si", 0.4727, 0.6961, 0.9193], ["N", 0.2005, 0.7348, 0.6216], ["N", 0.8379, 0.5303, 0.7623], ["N", 0.0829, 0.3077, 0.6097], ["N", 0.3357, 0.0025, 0.7154], ["Si", 0.6456, 0.3792, 0.8362], ["Si", 0.3118, 0.6663, 0.6525], ["Si", 0.5644, 0.0825, 0.4986], ["N", 0.4941, 0.3058, 0.9522], ["N", 0.2816, 0.1318, 0.5738], ["N", 0.2911, 0.1864, 0.9117], ["N", 0.4817, 0.8413, 0.7351], ["Si", 0.8553, 0.7745, 0.8526], ["N", 0.1278, 0.3034, 0.7831], ["N", 0.8241, 0.1887, 0.5634], ["Si", 0.0762, 0.5283, 0.9248], ["N", 0.5622, 0.9222, 0.822], ["Si", 0.9788, 0.429, 0.5925], ["Si", 0.2186, 0.4482, 0.783], ["N", 0.9295, 0.4692, 0.9131], ["N", 0.8491, 0.3849, 0.6208], ["N", 0.7447, 0.779, 0.4776]]}, "structure_after_r2scan": {"lattice_angstrom": [[10.88, 0.0, 0.0], [0.0, 10.88, 0.0], [0.0, 0.0, 31.6]], "sites_fractional": [["Si", 0.9852, 0.0114, 0.419], ["Si", 0.2016, 0.2125, 0.4253], ["Si", 0.9957, 0.5324, 0.4405], ["Si", 0.2215, 0.7279, 0.4308], ["Si", 0.4983, 0.0244, 0.427], ["Si", 0.7302, 0.2327, 0.4381], ["Si", 0.4764, 0.5076, 0.4411], ["Si", 0.7809, 0.801, 0.4247], ["Si", 0.1036, 0.3834, 0.3939], ["Si", 0.3599, 0.1277, 0.3831], ["Si", 0.1195, 0.872, 0.3854], ["Si", 0.3605, 0.6162, 0.388], ["Si", 0.6148, 0.3782, 0.3951], ["Si", 0.8538, 0.14, 0.3825], ["Si", 0.6129, 0.8786, 0.3868], ["Si", 0.8753, 0.6349, 0.3888], ["Si", 0.9965, 0.2554, 0.345], ["Si", 0.2463, 0.9935, 0.3426], ["Si", 0.9989, 0.7472, 0.3428], ["Si", 0.2385, 0.4918, 0.3459], ["Si", 0.5005, 0.2536, 0.3461], ["Si", 0.7418, 0.9984, 0.3432], ["Si", 0.493, 0.7438, 0.3459], ["Si", 0.7452, 0.4999, 0.3485], ["Si", 0.125, 0.125, 0.3013], ["Si", 0.375, 0.375, 0.3013], ["Si", 0.125, 0.625, 0.3013], ["Si", 0.375, 0.875, 0.3013], ["Si", 0.625, 0.125, 0.3013], ["Si", 0.875, 0.375, 0.3013], ["Si", 0.625, 0.625, 0.3013], ["Si", 0.875, 0.875, 0.3013], ["Si", 0.0, 0.0, 0.2582], ["Si", 0.25, 0.25, 0.2582], ["Si", 0.0, 0.5, 0.2582], ["Si", 0.25, 0.75, 0.2582], ["Si", 0.5, 0.0, 0.2582], ["Si", 0.75, 0.25, 0.2582], ["Si", 0.5, 0.5, 0.2582], ["Si", 0.75, 0.75, 0.2582], ["Si", 0.125, 0.375, 0.2152], ["Si", 0.375, 0.125, 0.2152], ["Si", 0.125, 0.875, 0.2152], ["Si", 0.375, 0.625, 0.2152], ["Si", 0.625, 0.375, 0.2152], ["Si", 0.875, 0.125, 0.2152], ["Si", 0.625, 0.875, 0.2152], ["Si", 0.875, 0.625, 0.2152], ["Si", 0.0, 0.25, 0.1721], ["Si", 0.25, 0.0, 0.1721], ["Si", 0.0, 0.75, 0.1721], ["Si", 0.25, 0.5, 0.1721], ["Si", 0.5, 0.25, 0.1721], ["Si", 0.75, 0.0, 0.1721], ["Si", 0.5, 0.75, 0.1721], ["Si", 0.75, 0.5, 0.1721], ["Si", 0.125, 0.125, 0.1291], ["Si", 0.375, 0.375, 0.1291], ["Si", 0.125, 0.625, 0.1291], ["Si", 0.375, 0.875, 0.1291], ["Si", 0.625, 0.125, 0.1291], ["Si", 0.875, 0.375, 0.1291], ["Si", 0.625, 0.625, 0.1291], ["Si", 0.875, 0.875, 0.1291], ["Si", 0.0085, 0.9918, 0.0875], ["Si", 0.262, 0.2469, 0.0855], ["Si", 0.9989, 0.4995, 0.0819], ["Si", 0.2659, 0.7337, 0.0873], ["Si", 0.5045, 0.9963, 0.0854], ["Si", 0.7528, 0.2532, 0.0878], ["Si", 0.4982, 0.4936, 0.0835], ["Si", 0.7599, 0.7443, 0.0865], ["Si", 0.1336, 0.3667, 0.0426], ["Si", 0.3953, 0.1301, 0.0404], ["Si", 0.1421, 0.8594, 0.0486], ["Si", 0.3788, 0.6158, 0.0352], ["Si", 0.6336, 0.3724, 0.0414], ["Si", 0.8913, 0.1364, 0.0497], ["Si", 0.6423, 0.8744, 0.0452], ["Si", 0.8747, 0.632, 0.0343], ["Si", 0.0399, 0.2135, 0.001], ["Si", 0.2484, 0.0057, 0.0084], ["Si", 0.0414, 0.7367, 0.9961], ["Si", 0.2133, 0.5061, 0.9933], ["Si", 0.5565, 0.2223, 0.9945], ["Si", 0.7672, 0.0222, 0.0081], ["Si", 0.5649, 0.7071, 0.007], ["Si", 0.7034, 0.534, 0.9975], ["N", 0.469, 0.5548, 0.7303], ["N", 0.1538, 0.5861, 0.8802], ["N", 0.605, 0.9839, 0.6821], ["N", 0.2659, 0.7111, 0.7022], ["N", 0.6076, 0.1297, 0.4491], ["N", 0.5374, 0.3331, 0.8781], ["N", 0.8583, 0.9121, 0.6833], ["N", 0.3765, 0.8843, 0.5582], ["N", 0.5551, 0.3769, 0.7871], ["N", 0.4075, 0.4393, 0.4868], ["N", 0.9013, 0.9494, 0.532], ["Si", 0.9422, 0.3044, 0.9075], ["Si", 0.2133, 0.0423, 0.6834], ["N", 0.0576, 0.2669, 0.8697], ["N", 0.7357, 0.7177, 0.8186], ["Si", 0.116, 0.9191, 0.7929], ["Si", 0.5707, 0.2771, 0.7446], ["Si", 0.839, 0.6466, 0.7217], ["Si", 0.0958, 0.6601, 0.8346], ["Si", 0.0432, 0.8992, 0.5486], ["Si", 0.4876, 0.0004, 0.7194], ["N", 0.2619, 0.9698, 0.6365], ["Si", 0.6217, 0.0621, 0.6344], ["N", 0.2722, 0.9153, 0.8885], ["N", 0.1169, 0.6288, 0.458], ["Si", 0.6143, 0.3282, 0.6722], ["N", 0.9313, 0.4081, 0.5386], ["Si", 0.0245, 0.9843, 0.9546], ["N", 0.4499, 0.54, 0.9116], ["Si", 0.2915, 0.5604, 0.9092], ["Si", 0.7617, 0.514, 0.6353], ["N", 0.1403, 0.5921, 0.7849], ["N", 0.0708, 0.04, 0.907], ["Si", 0.4622, 0.5168, 0.7846], ["N", 0.8219, 0.2937, 0.4796], ["N", 0.743, 0.4789, 0.8496], ["Si", 0.1274, 0.3046, 0.7272], ["N", 0.2506, 0.5899, 0.5446], ["Si", 0.3691, 0.4859, 0.5408], ["N", 0.573, 0.755, 0.9554], ["N", 0.1702, 0.9714, 0.5165], ["Si", 0.8071, 0.2328, 0.6155], ["N", 0.7492, 0.9911, 0.6087], ["N", 0.8747, 0.9188, 0.8413], ["Si", 0.1354, 0.9543, 0.8661], ["N", 0.1415, 0.0526, 0.8225], ["N", 0.9931, 0.9546, 0.7619], ["N", 0.5378, 0.1182, 0.7548], ["N", 0.493, 0.2024, 0.5243], ["N", 0.7019, 0.742, 0.7222], ["Si", 0.4194, 0.2007, 0.5721], ["Si", 0.4924, 0.537, 0.624], ["N", 0.7129, 0.5375, 0.5093], ["N", 0.3396, 0.4699, 0.8119], ["Si", 0.0267, 0.2449, 0.6592], ["N", 0.1008, 0.9282, 0.6844], ["N", 0.9841, 0.3368, 0.7039], ["N", 0.6853, 0.0032, 0.5182], ["Si", 0.3205, 0.8427, 0.7282], ["Si", 0.6447, 0.5718, 0.5583], ["N", 0.4412, 0.9844, 0.4786], ["N", 0.4771, 0.3128, 0.7006], ["N", 0.1075, 0.821, 0.8371], ["N", 0.7469, 0.9794, 0.7606], ["N", 0.0842, 0.7487, 0.5413], ["Si", 0.7234, 0.9032, 0.7114], ["N", 0.2198, 0.4526, 0.9406], ["N", 0.6917, 0.9579, 0.9052], ["N", 0.449, 0.6981, 0.6208], ["Si", 0.8444, 0.4559, 0.4963], ["N", 0.9869, 0.7226, 0.7241], ["N", 0.5646, 0.7046, 0.5373], ["Si", 0.8018, 0.199, 0.8457], ["N", 0.7999, 0.7111, 0.9029], ["Si", 0.4432, 0.2303, 0.9061], ["Si", 0.3822, 0.4465, 0.702], ["N", 0.7794, 0.3513, 0.8339], ["N", 0.0825, 0.8347, 0.9533], ["Si", 0.4641, 0.761, 0.5718], ["Si", 0.1412, 0.6934, 0.7418], ["N", 0.8733, 0.9261, 0.4441], ["N", 0.066, 0.2029, 0.5294], ["N", 0.2842, 0.774, 0.4793], ["N", 0.3154, 0.3347, 0.5536], ["N", 0.4843, 0.0836, 0.6047], ["N", 0.0868, 0.109, 0.4442], ["Si", 0.1455, 0.1135, 0.4949], ["Si", 0.8142, 0.5818, 0.8101], ["N", 0.0296, 0.5588, 0.604], ["N", 0.3204, 0.9499, 0.9637], ["N", 0.0322, 0.2577, 0.9487], ["Si", 0.9129, 0.2572, 0.5259], ["Si", 0.1307, 0.1892, 0.9106], ["N", 0.4806, 0.0801, 0.896], ["N", 0.8196, 0.1976, 0.9009], ["Si", 0.5495, 0.6968, 0.7406], ["Si", 0.3206, 0.9076, 0.5054], ["N", 0.5018, 0.4927, 0.5711], ["Si", 0.8757, 0.9939, 0.7951], ["Si", 0.2389, 0.8376, 0.9355], ["Si", 0.1696, 0.2446, 0.5702], ["N", 0.1529, 0.187, 0.6884], ["N", 0.7332, 0.6132, 0.5971], ["N", 0.9402, 0.642, 0.8364], ["Si", 0.8007, 0.9129, 0.4929], ["N", 0.1086, 0.0715, 0.9926], ["Si", 0.7864, 0.034, 0.5582], ["Si", 0.8426, 0.4139, 0.7181], ["Si", 0.1384, 0.8722, 0.6353], ["N", 0.5557, 0.6353, 0.4469], ["N", 0.9078, 0.1493, 0.81], ["N", 0.2049, 0.8293, 0.7627], ["N", 0.2435, 0.4168, 0.7277], ["Si", 0.5874, 0.7644, 0.827], ["N", 0.9144, 0.1436, 0.6439], ["N", 0.5539, 0.7581, 0.8795], ["N", 0.0873, 0.5968, 0.9765], ["Si", 0.6371, 0.6696, 0.4891], ["Si", 0.3467, 0.0022, 0.5953], ["Si", 0.0605, 0.1968, 0.8191], ["Si", 0.3746, 0.2901, 0.5011], ["N", 0.267, 0.2083, 0.4758], ["Si", 0.1804, 0.6795, 0.5059], ["Si", 0.7955, 0.5475, 0.9033], ["N", 0.6624, 0.215, 0.637], ["Si", 0.551, 0.4261, 0.9233], ["N", 0.8686, 0.9964, 0.9644], ["N", 0.6637, 0.128, 0.8338], ["N", 0.612, 0.4663, 0.6484], ["N", 0.5204, 0.6618, 0.7942], ["N", 0.6886, 0.4934, 0.941], ["N", 0.0171, 0.9201, 0.6038], ["N", 0.3178, 0.7052, 0.932], ["Si", 0.1284, 0.6468, 0.5821], ["Si", 0.7652, 0.0757, 0.9323], ["N", 0.8301, 0.539, 0.683], ["Si", 0.8929, 0.9871, 0.6363], ["N", 0.357, 0.5103, 0.652], ["Si", 0.6276, 0.0363, 0.7896], ["Si", 0.5939, 0.0134, 0.8665], ["Si", 0.9835, 0.8804, 0.7148], ["N", 0.674, 0.1212, 0.977], ["Si", 0.6706, 0.8015, 0.9147], ["Si", 0.3431, 0.0289, 0.9159], ["N", 0.7093, 0.3203, 0.7171], ["Si", 0.4714, 0.6953, 0.9193], ["N", 0.1962, 0.7319, 0.6214], ["N", 0.8351, 0.5268, 0.7603], ["N", 0.0798, 0.3052, 0.6089], ["N", 0.3314, 0.0011, 0.7151], ["Si", 0.6213, 0.3569, 0.8342], ["Si", 0.3084, 0.6649, 0.6518], ["Si", 0.5608, 0.0792, 0.4988], ["N", 0.4935, 0.3029, 0.9528], ["N", 0.2783, 0.1292, 0.5739], ["N", 0.2879, 0.1813, 0.913], ["N", 0.4768, 0.8398, 0.7348], ["Si", 0.8527, 0.7715, 0.8506], ["N", 0.1238, 0.303, 0.7829], ["N", 0.8221, 0.1852, 0.5627], ["Si", 0.0776, 0.526, 0.9251], ["N", 0.5649, 0.924, 0.8222], ["Si", 0.9756, 0.4263, 0.5917], ["Si", 0.2154, 0.4463, 0.7823], ["N", 0.9307, 0.4655, 0.9134], ["N", 0.8454, 0.3824, 0.6198], ["N", 0.7426, 0.7765, 0.4772]]}, "definitions": "The barrier for holes is the channel's valence edge less the insulator's, and that for electrons is the insulator's conduction edge less the channel's. By our own rule, the glass's valence edge passes over one filled level for every 20 anions, which in oxides usually puts it 0.2 to 0.7 eV under the highest, and with nitrogen can put it further. Its conduction edge passes over up to as many empty levels that are spread over fewer than ten atoms.", "notes_on_the_results": {"why_null": "Most of this design's stacks have no gap, so charge can cross their interfaces and pin the line-up. The mean barriers are left null, as are those of each stack with no gap."}, "run_times": ["r²SCAN and HSE06 on the channel's crystal in our DFT code (8 atoms): 26 s on 16 vCPUs (Intel Xeon).", "melt, quench and vibrations of the glass with PET-MAD, 6 runs (133 atoms): 1,193 to 2,616 s each on 4 vCPUs (AMD EPYC, Intel Xeon).", "r²SCAN relaxation of the glass in our DFT code, 4 runs (133 atoms): 79 to 290 s each on 16 vCPUs (AMD EPYC, Intel Xeon).", "levels of the glass in our DFT code, once with HSE06 and twice with dielectric-dependent PBE0, 4 runs (133 atoms): 159 to 554 s each on 16 vCPUs (AMD EPYC).", "r²SCAN relaxation of the glass in our DFT code, with no result, 2 runs: 426 to 489 s each on 16 vCPUs (AMD EPYC, Intel Xeon).", "melt and quench of the insulator on the channel with PET-MAD, 10 runs (255 atoms): 858 to 1,888 s each on 16 vCPUs (AMD EPYC, Intel Xeon).", "r²SCAN relaxation of the stack in our DFT code, 10 runs (255 atoms): 91 to 230 s each on 16 vCPUs (AMD EPYC, Intel Xeon)."]}